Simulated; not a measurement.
{"capacitor": "A film of polar (Pca2₁) Hf₀.₅Zr₀.₅O₂ (001), 8 cation planes thick, at the polar bulk's lattice, between RuAl(110) electrodes", "model": "It's a periodic stack at 0 K, which starts as one domain with abrupt, coherent interfaces, though the search may move their outermost anions. One slab of the electrode joins the film's top to the next image's bottom, which shorts the capacitor. The cell's area is 79.2 Å², each plane has 6 of the film's cations, and the electrodes are strained onto it. The alloy is one ordered arrangement, with the same composition in every layer, so its gap can differ from a random alloy's. Unless a change is named, the film starts stoichiometric, with each face ending in half of a plane of O, one for each outermost cation. Polarisation is counted from the cubic fluorite's, with every O kept between its two planes of cations.", "method": "Plane-wave PAW DFT in VASP 6.6.1 at 520 eV, with 2 irreducible k-points, Gaussian smearing of 0.15 eV and no spin. For each face the learned potential PET-MAD proposed structures, from a basin-hopping search of the registry and the outermost atoms' places, at one orientation of the electrode. Where it found several low ones, they were ranked by three DFT steps each, in a film of 6 cation planes whose middle was held as in the bulk. The whole stack's atoms and its third cell vector were then relaxed in r²SCAN+rVV10, with PET-MAD proposing the steps. Every other method is a single point on that structure. A barrier is the distance from the Fermi level to the film's band edge, extrapolated to its outermost cations along the straight line of the electrostatic potential at its middle's atoms, whose slope is the field. In a polar (001) fluorite that line is fitted with a tail from each face, which falls to 31% a plane, so its field is the one that the middle would have without the faces' distortions. r²SCAN+rVV10's edges are those of a crystal that repeats the film's middle, on a Γ-centred mesh and without spin–orbit coupling. Each other method's edges are those, moved by its difference from r²SCAN+rVV10 in the bulk. r²SCAN+rVV10, PBEsol, LDA and RPBE, whose gaps are too small, are each self-consistent in the whole stack, as is TASK, whose gap is wider. The values with HSE06's edges keep r²SCAN+rVV10's potential and Fermi level in the stack. The polarisation is the Berry phase of the crystal that repeats the middle, and the displacement field adds the electrons' response to the film's field, by PBEsol's optical permittivity. A layer's offset is null where it lacks a fifth or more of the bulk's anions. A contact is a pair within 1.2 times the sum of its covalent radii, and isn't a bond where anions lie between two metals.", "known_errors": "These ideal interfaces miss our marks against measured ones, which are rough, oxidised and full of defects. Our 52 barriers with HSE06's edges are a mean of 0.6 eV (28%) off, counting three that we couldn't calculate as wholly wrong, and their changes between electrodes 0.47 eV (94%), with 71% of signs right. In GaN the Fermi level always came out too near the valence band, by up to 1.2 eV. In our own tests, HSE06 in the whole stack differed from its edges alone by a mean of 0.15 eV, and by up to 0.7 (25%). An electrode twice as thick moved two stacks' barriers by up to 0.07 eV (3%), and Quantum ESPRESSO matched VASP's PBEsol barriers to a mean of 0.01 eV (under 1%). The barriers' changes on switching also miss our mark. Eight are a mean of 0.7 eV (130%) from measured ones, which is worse than guessing no change. SrRuO₃'s screening length on BaTiO₃ is 2.1 and 3.4 times two measured ones. An electrode twice as thick moved two stacks' changes by 0.05 eV (14 and 10%). Faces of nearly the same energy can have very different barriers, and the search can miss a lower one. Between HfO₂, Hf₀.₅Zr₀.₅O₂ and ZrO₂ on one electrode, beyond the usual shift between those films, 30% of the barriers differed by over 0.25 eV (14% of their mean), and the worst by 2.5 eV, which can reverse the change on switching. So such a difference may come from the face that was found, and not from the film or electrode.", "numerical_checks": "The relaxation took 7 DFT points, and left a largest force of 0.025 eV/Å. With the faces' tails fitted, r²SCAN+rVV10's voltage across the film, as the top's barrier less the bottom's, is 0.04 V, where a plain line gives -0.14. A single point with spin ended with moments of up to 0.40 µB, on Ru, and an energy 0.017 eV a cell lower. A finer k-mesh moves PBEsol's barriers by up to 0.006 eV (0.2% of its gap), and the voltage across the film from 0.055 to 0.051 V (by 7%). Spin moves r²SCAN+rVV10's barriers by up to 0.013 eV (0.3% of its gap), and the voltage across the film from 0.039 to 0.052 V (by 33%).", "the_film's_bulk": {"lattice": "stress-free", "atoms_in_its_cell": 12, "that_cell's_r²SCAN+rVV10_edges_A": [5.245, 5.035, 5.057], "angles_deg": [90.0, 90.0, 90.0], "gaps_eV": {"r²SCAN+rVV10": 4.59, "PBEsol": 4.03, "LDA": 3.97, "RPBE": 4.14, "TASK": 5.33, "HSE06": 5.75}, "the_polar_phase's_r²SCAN+rVV10_polarisation_across_the_film_uC_per_cm2": 54.7, "its_PBEsol_optical_permittivity": 5.22}, "the_electrodes": {"crystal": "CsCl-type RuAl", "face": "RuAl(110)", "r²SCAN+rVV10_bulk_a_b_c_A": [2.981, 2.981, 2.981], "principal_strains_to_fit_the_film_percent": [3.4, 1.6], "atomic_planes": 5, "atoms_in_its_first_plane": {"Al": 6, "Ru": 6}}, "on_switching": {"about": "The downward state is the upward one inverted. Each polarity has its own lowest interfaces, so these include any change in their bonding or registry, which a real electrode may not follow. The effective screening length is ε₀ times the barrier's change over the displacement field's, and is negative where that bonding outweighs the imperfect screening.", "either_electrode": {"electron_barrier_with_the_polarisation_pointing_away_less_towards_it_eV": {"r²SCAN+rVV10": -0.04, "PBEsol": -0.05, "LDA": -0.05, "RPBE": -0.06, "TASK": -0.04, "the_methods_agree_in_sign": "too close to tell", "PBEsol_on_a_finer_k-mesh": -0.05, "r²SCAN+rVV10_with_spin": -0.05}, "r²SCAN+rVV10_effective_screening_length_A": -0.003}}, "polarised_upwards": {"outcome": "It stays polar, with 100% of the bulk's polarisation across its middle.", "between_the_outermost_cation_planes_A": 17.56, "barriers_at_the_bottom_and_top_eV": {"HSE06's edges on r²SCAN+rVV10's line-up": {"for_electrons": [2.06, 2.1], "for_holes": [3.71, 3.67]}, "r²SCAN+rVV10": {"for_electrons": [1.64, 1.68], "for_holes": [2.98, 2.94]}, "PBEsol": {"for_electrons": [1.39, 1.44], "for_holes": [2.66, 2.61]}, "LDA": {"for_electrons": [1.33, 1.38], "for_holes": [2.67, 2.61]}, "RPBE": {"for_electrons": [1.45, 1.51], "for_holes": [2.71, 2.65]}, "TASK": {"for_electrons": [1.99, 2.03], "for_holes": [3.36, 3.32]}, "PBEsol_on_a_finer_k-mesh": {"for_electrons": [1.39, 1.44], "for_holes": [2.65, 2.6]}, "r²SCAN+rVV10_with_spin": {"for_electrons": [1.63, 1.68], "for_holes": [2.99, 2.94]}}, "upward_field_in_the_film_MV_per_cm": {"r²SCAN+rVV10": 0.2, "PBEsol": 0.3, "LDA": 0.3, "RPBE": 0.4, "TASK": 0.3}, "r²SCAN+rVV10_in_the_middle": {"upward_polarisation_of_its_structure_at_no_field_uC_per_cm2": 54.7, "upward_displacement_field_uC_per_cm2": 54.8, "strain_across_the_film_percent": -0.1}, "r²SCAN+rVV10_cation_planes_from_the_bottom": {"height_A": [0.0, 2.5, 5.04, 7.57, 10.09, 12.61, 15.14, 17.56], "cations'_offset_above_their_layer's_anions_A": [null, 0.28, 0.29, 0.29, 0.29, 0.29, 0.3, null], "that_offset_in_the_bulk_A": [0.29, 0.29, 0.29, 0.29, 0.29, 0.29, 0.29, 0.29], "states_at_the_Fermi_level_per_eV_and_cation": [0.062, 0.003, 0.00022, 1.8e-05, 3.4e-05, 0.00042, 0.0046, 0.092], "cations'_mean_Bader_charge_e": [2.49, 2.67, 2.67, 2.67, 2.67, 2.67, 2.66, 2.34]}, "r²SCAN+rVV10_interfaces": {"bottom": {"outermost_cations_to_the_electrode's_first_plane_A": 2.72, "that_plane's_buckling_A": 0.28, "outermost_non-metals'_heights_beyond_those_cations_A": {"O": [1.18, 1.19, 1.19, 1.4, 1.4, 1.57]}, "contacts_from_the_film_to_the_electrode": [{"pair": "O–Al", "per_nm2": 7.6, "shortest_and_mean_A": [1.83, 1.86]}, {"pair": "O–Ru", "per_nm2": 11.4, "shortest_and_mean_A": [2.14, 2.22]}, {"pair": "Zr–Ru", "per_nm2": 6.3, "shortest_and_mean_A": [2.71, 3.26]}, {"pair": "Hf–Ru", "per_nm2": 6.3, "shortest_and_mean_A": [2.76, 3.32]}, {"pair": "Zr–Al", "per_nm2": 2.5, "shortest_and_mean_A": [2.96, 2.98]}, {"pair": "Hf–Al", "per_nm2": 5.0, "shortest_and_mean_A": [3.08, 3.23]}], "Bader_charge_of_the_electrode's_nearer_half_e_per_nm2": 3.93, "outermost_non-metals'_mean_Bader_charges_e": {"O": -1.39}, "search": "PET-MAD relaxed 192 structures, and DFT tried 4. In J/m² over the chosen one they had 0.02, 0.00, 0.06, 0.20 in r²SCAN+rVV10, roughly, and -0.03, 0.00, 0.01, 0.13 on PET-MAD."}, "top": {"outermost_cations_to_the_electrode's_first_plane_A": 2.42, "that_plane's_buckling_A": 0.53, "outermost_non-metals'_heights_beyond_those_cations_A": {"O": [0.09, 0.16, 0.7, 0.72, 0.74, 0.91]}, "contacts_from_the_film_to_the_electrode": [{"pair": "O–Al", "per_nm2": 5.0, "shortest_and_mean_A": [1.83, 1.91]}, {"pair": "O–Ru", "per_nm2": 7.6, "shortest_and_mean_A": [2.16, 2.33]}, {"pair": "Zr–Ru", "per_nm2": 7.6, "shortest_and_mean_A": [2.48, 3.02]}, {"pair": "Hf–Ru", "per_nm2": 7.6, "shortest_and_mean_A": [2.58, 3.1]}, {"pair": "Zr–Al", "per_nm2": 6.3, "shortest_and_mean_A": [2.79, 3.04]}, {"pair": "Hf–Al", "per_nm2": 6.3, "shortest_and_mean_A": [2.81, 3.18]}], "the_film_is_reconstructed_here": "Its atoms under the outermost cations lie up to 0.7 Å from the bulk's sites.", "Bader_charge_of_the_electrode's_nearer_half_e_per_nm2": 0.57, "outermost_non-metals'_mean_Bader_charges_e": {"O": -1.38}, "search": "PET-MAD relaxed 192 structures, and DFT tried 4. In J/m² over the chosen one they had 0.00, 0.00, 0.08, 0.04 in r²SCAN+rVV10, roughly, and 0.00, 0.00, 0.03, 0.04 on PET-MAD."}}, "r²SCAN+rVV10_structure": {"formula": "O96Hf24Zr24Al30Ru30", "cell_A": [[5.245, 0.0, 0.0], [0.005, 15.105, 0.0], [-2.171, 1.681, 30.942]], "only_these_atoms_are_printed": "those from 0.7 Å inside the outermost cations' planes to 3.7 Å outside", "atoms_x_y_z_A": "Al 5.10 0.49 -2.91; Al 1.74 2.72 -2.90; Al 3.69 12.96 -2.72; Ru 4.15 10.44 -2.72; Ru 0.66 5.30 -2.71; Ru 2.53 7.98 -2.69; Ru 1.06 12.88 -2.69; Al 5.22 7.71 -2.68; Al 1.50 10.43 -2.66; Ru 2.56 0.26 -2.66; Ru 4.32 2.92 -2.65; Al 3.25 5.41 -2.63; O 0.81 14.80 -1.57; O 0.92 3.47 -1.40; O 4.21 8.57 -1.40; O 3.43 4.22 -1.19; O 1.56 9.28 -1.19; O 3.56 14.05 -1.18; Hf 5.16 4.98 -0.08; Zr 2.52 2.65 -0.05; Hf 5.14 9.98 -0.01; Zr 2.51 7.70 0.01; Zr 2.47 12.63 0.01; Hf 5.01 15.04 0.12; O 3.41 11.00 0.66; O 0.82 6.66 0.68; Hf 0.03 2.34 17.36; Hf 0.19 12.65 17.47; Zr 2.79 10.16 17.55; Zr 2.59 15.00 17.58; Hf 0.11 7.70 17.61; O 4.78 10.71 17.65; O 2.13 12.06 17.72; Zr 2.64 5.06 17.80; O 4.63 5.81 18.26; O 1.88 1.77 18.28; O 1.92 6.97 18.30; O 0.62 14.50 18.47; Ru 0.33 9.61 19.73; Ru 3.96 14.60 19.77; Al 2.98 1.91 19.82; Al 4.90 4.61 19.85; Ru 2.14 11.94 19.88; Ru 3.84 7.02 19.90; Ru 0.30 2.19 19.93; Al 1.29 7.16 20.10; Al 1.37 14.39 20.13; Ru 2.26 4.45 20.17; Al 4.72 12.06 20.25; Al 2.99 9.55 20.26"}}, "run_times": ["r²SCAN+rVV10 relaxation of the film's bulk crystal in VASP (12 atoms): 974 s on 32 vCPUs (AMD EPYC).", "r²SCAN+rVV10, PBEsol, LDA, RPBE, TASK band edges of the film's bulk crystal in VASP (12 atoms): 110 s on 32 vCPUs (AMD EPYC).", "HSE06 band edges of the film's bulk crystal in VASP (12 atoms): 2,856 s on 32 vCPUs (AMD EPYC).", "r²SCAN+rVV10 Berry phases and PBEsol optical permittivity of the film's bulk crystal in VASP (12 atoms): 1,084 s on 32 vCPUs (AMD EPYC).", "r²SCAN+rVV10 relaxation of an electrode's bulk crystal in VASP (2 atoms): 301 s on 16 vCPUs (AMD EPYC).", "search for an interface's structure with the learned potential PET-MAD, 2 runs (132 atoms): 756 to 844 s each on 32 vCPUs (AMD EPYC).", "first relaxation of a capacitor with the learned potential PET-MAD, 8 runs (168 to 204 atoms): 17 to 46 s each on 8 vCPUs (AMD EPYC, Intel Xeon).", "r²SCAN+rVV10 relaxation of a capacitor in VASP, with steps from PET-MAD, 8 runs (168 to 204 atoms): 2,172 to 5,950 s each on 32 vCPUs (AMD EPYC).", "r²SCAN+rVV10 single point of a capacitor in VASP, with Bader charges by critic2 (204 atoms): 1,305 s on 32 vCPUs (Intel Xeon).", "PBEsol, LDA, RPBE single points of a capacitor in VASP (204 atoms): 1,977 s on 32 vCPUs (AMD EPYC).", "PBEsol single point of a capacitor in VASP (204 atoms): 1,155 s on 32 vCPUs (Intel Xeon).", "r²SCAN+rVV10 single point of a capacitor with spin in VASP (204 atoms): 3,271 s on 32 vCPUs (AMD EPYC).", "TASK single point of a capacitor in VASP (204 atoms): 1,861 s on 32 vCPUs (AMD EPYC).", "r²SCAN+rVV10 band edges and Berry phase of a crystal that repeats the film's middle in VASP (12 atoms): 102 s on 32 vCPUs (AMD EPYC)."]}